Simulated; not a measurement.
{"molecule": "ZrH3(SH)", "what": "How trihydrido(sulfanyl)zirconium ionises, takes up an electron and breaks into ions, in the gas", "formula": "H4SZr", "ligands": {"SH": "sulfanyl"}, "about": "Each species is calculated as one molecule in vacuum, in its lowest form found. Molecules are chosen to fill series, and some have never been made.", "series": ["The ions of MH3(SH), in the gas", "The ions of ZrH3X, in the gas", "The ions of ZrH₄₋ₙ(SH)ₙ, in the gas", "Ions by the loss of H from MH3(SH), in the gas", "Ions by the loss of H from ZrH3X, in the gas", "Ions by the loss of SH from MH3(SH), in the gas", "Ions by the loss of X from ZrH3X, in the gas"], "method": {"program": "PySCF 2.15.1, with density fitting. Our own code converges most of its orbitals, by direct minimisation, moves the atoms, and does some of its sums in a faster order.", "structures": "Relaxed in ωB97X-D3(BJ) and def2-TZVP (def2-SVP on C and H past 12 atoms), with core potentials beyond Kr, and with diffuse s and p functions for an anion. Differences of its forces gave the harmonic vibrations. Hirshfeld's charges and spins rest on spherical, spin-restricted Hartree–Fock atoms in their ground configurations, with fractional fillings.", "search": "A neutral's shapes, conformers and spins were searched with the learned potential OrbMol-v2, and then with DFT. Each ion was relaxed in its likely spins, first in def2-SVP, from the neutral's structure, from forms that the potential proposed and, with up to 8 atoms, from stretched and bent ones. It's the lowest form that any start reached, even if its bonds changed. Other isomers weren't searched for, and may lie lower.", "energies": "Differences of single points on those structures, with all electrons and scalar relativity (X2C), in x2c-TZVPPall with diffuse s, p and d functions (on H, x2c-TZVPall with a diffuse s). Each electronic state is the lowest found in ωB97X-D3(BJ), and the other methods start from it. Open shells are unrestricted, and so is a singlet where that was found to lower it. The main method is ωB97M-V, whose VV10 term is added after convergence, and B2GP-PLYP is a double hybrid. Each species has the spin that is lowest in ωB97M-V, unless all three other functionals put another lower. PBE0, and r²SCAN more so, tend to spread a hole or an extra electron too widely, which makes such ions too stable. An anion counts only if it holds its electron, in ωB97M-V and at its own structure, since the energy of one that doesn't depends on the basis.", "CCSD(T)": "On BHandHLYP's determinant of the same state, in x2c-QZVPPall with diffuse s to f functions (on H, x2c-TZVPPall with diffuse s and p). The empty orbitals are cut to the natural ones with fillings over about 10⁻⁴, and MP2 adds the rest. The valence is correlated, with the outer core of groups 1 to 12 and the filled d shell of groups 13 and 14. It isn't extrapolated to a complete basis.", "shared_terms": "Every method's value includes the same spin–orbit shift, from two-component X2C with Boettger's screening, in a split-valence basis, with 30% exact and 70% non-collinear Slater exchange, whose spin part is scaled where a transition metal's spin would otherwise change. In tests that scaling itself lowered a state by up to 0.14 eV (2% of an ionisation energy), and which states had it isn't recorded. The shift can also miss much of a degenerate level's lowering, which matters most in small radicals of heavy metals. Adiabatic values and thresholds are for 0 K, with the same unscaled zero-point energies. Vertical ones have none. An affinity is positive where the anion lies below the neutral.", "neutrals_whose_search_was_refined_in_PBE0-D3(BJ)_in_dft": ["ZrH3(SH)", "ZrH3", "SH"]}, "checks_against_measurements": ["On 24 measured vertical ionisation energies of transition metals' compounds (d⁰ and d¹⁰ halides and oxides, metallocenes and two carbonyls), ωB97M-V is off by a mean of 0.22 eV (2.3%), which passes the limit of 5% that was set beforehand, as do its trends. It had no case like this one, so this counts as unchecked.", "On 23 measured adiabatic ionisation energies of transition metals' compounds (small oxides, carbonyls, Cp compounds and three monofluorides), ωB97M-V is off by a mean of 0.22 eV (2.9%), which passes the limit of 5% that was set beforehand, as do its trends. It had no case like this one, so this counts as unchecked.", "On 36 measured adiabatic electron affinities of transition metals' compounds (mostly oxides and carbonyls, with only two halides), ωB97M-V is off by a mean of 0.20 eV (9.8%), which passes the limit of 12% that was set beforehand, as do its trends. It had no case like this one, so this counts as unchecked.", "On 14 measured vertical detachment energies (two thirds of them of metal halides' closed-shell anions), ωB97M-V is off by a mean of 0.13 eV (2.7%), but that is too few to judge. It gave no value for 1 more. Its mean signed error is -2.0%, and its largest is 0.22 eV. Its differences between related molecules are 17% off, and 5 of the 5 that are clearly not zero have the right sign. The other methods' mean errors are PBE0-D3(BJ) 11.1% on 14, r²SCAN-D4 15.0% on 14, B2GP-PLYP-D3(BJ) 5.4% on 14, CCSD(T) 1.2% on 14.", "On 16 measured thresholds of dissociative ionisation (of halomethanes, three hydrides and three carbonyls), ωB97M-V is off by a mean of 0.25 eV (2.1%), which passes the limit of 3% that was set beforehand, as do its trends. It had no case like this one, so this counts as unchecked.", "Vertical affinities and the other thresholds have no check of their own."], "check_of_the_search": "120 of these molecules, of up to 25 atoms, were drawn at random and calculated again from other starts, with twice the search. Of 63 main-group ones, 59 kept their ionisation energies and adiabatic affinity within 0.05 eV (about 0.5% of an ionisation energy), and in 1 a value changed by over 0.2 eV or only one search found the ion. Of 57 with a transition metal, 54 kept their ionisation energies and adiabatic affinity within 0.05 eV (about 0.5% of an ionisation energy), and in none a value changed by over 0.2 eV or only one search found the ion.", "check_in_a_second_code": "Psi4 1.11 repeated ωB97M-V's single points for 56 small molecules drawn at random, from its own first guess and with no search for the electronic state. Of 99 adiabatic ionisation energies and affinities, 88 agree within 0.02 eV (about 0.2% of an ionisation energy, or 1% of an affinity), and 9 differ by over 0.1 eV. In 8 of those Psi4's total energies are the higher, as they would be if it stopped in a higher state. The median difference is 0.3 meV. ", "doubts": ["Some of these results are doubtful; see the notes after them."], "ionisation": {"vertical_ionisation_energy": {"eV": {"ωB97M-V": 10.41, "PBE0-D3(BJ)": 10.12, "r²SCAN-D4": 9.98, "B2GP-PLYP-D3(BJ)": 10.39, "CCSD(T)": 10.45}, "agreement": "They agree on its sign, and span 0.47 eV (5% of ωB97M-V's).", "of_which_eV": {"spin–orbit": 0.0}}, "adiabatic_ionisation_energy": {"the_ion_is": "rearranged", "eV": {"ωB97M-V": 8.09, "PBE0-D3(BJ)": 7.97, "r²SCAN-D4": 7.97, "B2GP-PLYP-D3(BJ)": 8.05, "CCSD(T)": 8.14}, "agreement": "They agree on its sign, and span 0.17 eV (2% of ωB97M-V's).", "of_which_eV": {"zero-point": 0.09, "spin–orbit": 0.0}}, "the_ion's_relaxation_from_the_neutral's_structure_in_ωB97M-V_eV": -2.4, "the_orbital_that_is_emptied_in_ωB97M-V": {"percent_on": {"S 3p": 79, "H 1s": 12, "Zr 4d": 7}, "rms_radius_Å": 1.7, "without_that_electron_it_is_a": "doublet"}, "notes": ["ZrH3(SH)⁺ has 1 new H–H contact at a bonding distance (0.78 Å).", "A spectrum is unlikely to show the adiabatic value, since that form is so unlike the neutral, and a barrier may lie between them.", "In the search's def2-SVP, the lowest form with the neutral's bonds is a doublet 1.8 eV higher, which may not be a minimum."]}, "attachment": {"vertical_electron_affinity": {"eV": {"ωB97M-V": 0.8, "PBE0-D3(BJ)": 0.77, "r²SCAN-D4": 0.74, "B2GP-PLYP-D3(BJ)": 0.66, "CCSD(T)": 0.73}, "agreement": "They agree on its sign, and span 0.14 eV (18% of ωB97M-V's).", "of_which_eV": {"spin–orbit": 0.0}}, "adiabatic_electron_affinity": {"eV": {"ωB97M-V": 1.22, "PBE0-D3(BJ)": 1.19, "r²SCAN-D4": 1.19, "B2GP-PLYP-D3(BJ)": 1.1, "CCSD(T)": 1.17}, "agreement": "They agree on its sign, and span 0.12 eV (10% of ωB97M-V's).", "of_which_eV": {"zero-point": 0.08, "spin–orbit": 0.0}}, "anion's_vertical_detachment_energy": {"eV": {"ωB97M-V": 1.43, "PBE0-D3(BJ)": 1.39, "r²SCAN-D4": 1.37, "B2GP-PLYP-D3(BJ)": 1.29, "CCSD(T)": 1.34}, "agreement": "They agree on its sign, and span 0.14 eV (10% of ωB97M-V's).", "of_which_eV": {"spin–orbit": 0.0}}, "the_ion's_relaxation_from_the_neutral's_structure_in_ωB97M-V_eV": -0.35, "the_extra_electron's_orbital_in_the_relaxed_anion_in_ωB97M-V": {"percent_on": {"Zr 4d": 92, "beyond the free atoms' filled and partly filled shells": 4}, "rms_radius_Å": 1.6, "without_that_electron_it_is_a": "singlet"}}, "breaking": {"a_threshold_is": "The least energy that an electron has to bring, for two parts at rest in their lowest forms. An ion can appear later than that, since no barrier or rate of breaking is calculated, and attachment happens only at the molecule's resonances, which aren't calculated either. A negative threshold means that the step gives out energy. To break a bond into neutrals or an ion pair, an electron usually has to excite the molecule first, which can take several eV more than the energy given. Only the breaks that are listed were calculated, and another, such as one within a ligand or the loss of H2 or HX, may need less.", "breaks": [{"parts": [{"species": "ZrH2(SH)", "name": "dihydrido(sulfanyl)zirconium", "spins": {"ZrH2(SH)": "doublet", "ZrH2(SH)⁺": "singlet", "ZrH2(SH)⁻": "singlet"}, "in_ωB97M-V_eV": {"adiabatic ionisation energy": 7.18, "adiabatic electron affinity, to ZrH2(SH)⁻ (rearranged)": 3.13}, "notes": ["ZrH2(SH)⁻ has 1 stretched or broken S–H bond (3.42 Å) and 1 new Zr–H contact at a bonding distance (1.92 Å).", "In the search's def2-SVP, the lowest form with the neutral's bonds is a triplet 2.4 eV higher, which may not be a minimum."]}, {"species": "H", "name": "hydrogen atom", "spins": {"H": "doublet", "H⁺": "singlet", "H⁻": "singlet"}, "in_ωB97M-V_eV": {"adiabatic ionisation energy": 13.45, "adiabatic electron affinity": 0.76}}], "thresholds": [{"bond dissociation energy at 0 K": "ZrH3(SH) → ZrH2(SH) + H", "eV": {"ωB97M-V": 3.05, "PBE0-D3(BJ)": 2.91, "r²SCAN-D4": 2.95, "B2GP-PLYP-D3(BJ)": 2.98, "CCSD(T)": 3.06}, "agreement": "They agree on its sign, and span 0.15 eV (5% of ωB97M-V's).", "of_which_eV": {"zero-point": -0.2, "spin–orbit": 0.0}}, {"dissociative ionisation": "e⁻ + ZrH3(SH) → ZrH2(SH)⁺ + H + 2 e⁻", "eV": {"ωB97M-V": 10.23, "PBE0-D3(BJ)": 10.08, "r²SCAN-D4": 10.14, "B2GP-PLYP-D3(BJ)": 10.13, "CCSD(T)": 10.23}, "agreement": "They agree on its sign, and span 0.15 eV (1% of ωB97M-V's).", "of_which_eV": {"zero-point": -0.15, "spin–orbit": 0.0}, "dissociation_energy_of_ZrH3(SH)⁺_into_these_in_ωB97M-V_eV": 2.13}, {"dissociative ionisation": "e⁻ + ZrH3(SH) → ZrH2(SH) + H⁺ + 2 e⁻", "eV": {"ωB97M-V": 16.5, "PBE0-D3(BJ)": 16.55, "r²SCAN-D4": 16.56, "B2GP-PLYP-D3(BJ)": 16.55, "CCSD(T)": 16.66}, "agreement": "They agree on its sign, and span 0.16 eV (1% of ωB97M-V's).", "of_which_eV": {"zero-point": -0.2, "spin–orbit": 0.0}, "dissociation_energy_of_ZrH3(SH)⁺_into_these_in_ωB97M-V_eV": 8.4}, {"dissociative attachment": "e⁻ + ZrH3(SH) → ZrH2(SH)⁻ (rearranged) + H", "eV": {"ωB97M-V": -0.08, "PBE0-D3(BJ)": -0.14, "r²SCAN-D4": -0.17, "B2GP-PLYP-D3(BJ)": -0.25, "CCSD(T)": -0.24}, "agreement": "They agree on its sign, and span 0.17 eV (212% of ωB97M-V's).", "of_which_eV": {"zero-point": -0.23, "spin–orbit": 0.0}, "dissociation_energy_of_ZrH3(SH)⁻_into_these_in_ωB97M-V_eV": 1.14}, {"dissociative attachment": "e⁻ + ZrH3(SH) → ZrH2(SH) + H⁻", "eV": {"ωB97M-V": 2.28, "PBE0-D3(BJ)": 2.33, "r²SCAN-D4": 2.28, "B2GP-PLYP-D3(BJ)": 2.47, "CCSD(T)": 2.34}, "agreement": "They agree on its sign, and span 0.19 eV (8% of ωB97M-V's).", "of_which_eV": {"zero-point": -0.2, "spin–orbit": 0.0}, "dissociation_energy_of_ZrH3(SH)⁻_into_these_in_ωB97M-V_eV": 3.51}, {"ion pair": "e⁻ + ZrH3(SH) → ZrH2(SH)⁺ + H⁻ + e⁻", "eV": {"ωB97M-V": 9.47, "PBE0-D3(BJ)": 9.5, "r²SCAN-D4": 9.46, "B2GP-PLYP-D3(BJ)": 9.63, "CCSD(T)": 9.51}, "agreement": "They agree on its sign, and span 0.17 eV (2% of ωB97M-V's).", "of_which_eV": {"zero-point": -0.15, "spin–orbit": 0.0}}]}, {"parts": [{"species": "ZrH3", "name": "zirconium trihydride", "spins": {"ZrH3": "doublet", "ZrH3⁺": "singlet", "ZrH3⁻": "triplet"}, "in_ωB97M-V_eV": {"adiabatic ionisation energy": 7.41, "adiabatic electron affinity": 0.72}}, {"species": "SH", "name": "sulfanyl radical", "spins": {"SH": "doublet", "SH⁺": "triplet", "SH⁻": "singlet"}, "in_ωB97M-V_eV": {"adiabatic ionisation energy": 10.39, "adiabatic electron affinity": 2.27}}], "thresholds": [{"bond dissociation energy at 0 K": "ZrH3(SH) → ZrH3 + SH", "eV": {"ωB97M-V": 4.0, "PBE0-D3(BJ)": 3.99, "r²SCAN-D4": 4.01, "B2GP-PLYP-D3(BJ)": 4.07, "CCSD(T)": 4.06}, "agreement": "They agree on its sign, and span 0.08 eV (2% of ωB97M-V's).", "of_which_eV": {"zero-point": -0.13, "spin–orbit": -0.03}}, {"dissociative ionisation": "e⁻ + ZrH3(SH) → ZrH3⁺ + SH + 2 e⁻", "eV": {"ωB97M-V": 11.41, "PBE0-D3(BJ)": 11.45, "r²SCAN-D4": 11.52, "B2GP-PLYP-D3(BJ)": 11.51, "CCSD(T)": 11.48}, "agreement": "They agree on its sign, and span 0.11 eV (1% of ωB97M-V's).", "of_which_eV": {"zero-point": -0.09, "spin–orbit": -0.02}, "dissociation_energy_of_ZrH3(SH)⁺_into_these_in_ωB97M-V_eV": 3.31}, {"dissociative ionisation": "e⁻ + ZrH3(SH) → ZrH3 + SH⁺ + 2 e⁻", "eV": {"ωB97M-V": 14.39, "PBE0-D3(BJ)": 14.34, "r²SCAN-D4": 14.38, "B2GP-PLYP-D3(BJ)": 14.36, "CCSD(T)": 14.4}, "agreement": "They agree on its sign, and span 0.06 eV (0% of ωB97M-V's).", "of_which_eV": {"zero-point": -0.14, "spin–orbit": 0.0}, "dissociation_energy_of_ZrH3(SH)⁺_into_these_in_ωB97M-V_eV": 6.29}, {"dissociative attachment": "e⁻ + ZrH3(SH) → ZrH3⁻ + SH", "eV": {"ωB97M-V": 3.28, "PBE0-D3(BJ)": 3.21, "r²SCAN-D4": 3.18, "B2GP-PLYP-D3(BJ)": 3.45, "CCSD(T)": 3.34}, "agreement": "They agree on its sign, and span 0.27 eV (8% of ωB97M-V's).", "of_which_eV": {"zero-point": -0.22, "spin–orbit": -0.03}, "dissociation_energy_of_ZrH3(SH)⁻_into_these_in_ωB97M-V_eV": 4.5}, {"dissociative attachment": "e⁻ + ZrH3(SH) → ZrH3 + SH⁻", "eV": {"ωB97M-V": 1.73, "PBE0-D3(BJ)": 1.8, "r²SCAN-D4": 1.8, "B2GP-PLYP-D3(BJ)": 1.89, "CCSD(T)": 1.81}, "agreement": "They agree on its sign, and span 0.16 eV (9% of ωB97M-V's).", "of_which_eV": {"zero-point": -0.13, "spin–orbit": 0.0}, "dissociation_energy_of_ZrH3(SH)⁻_into_these_in_ωB97M-V_eV": 2.96}, {"ion pair": "e⁻ + ZrH3(SH) → ZrH3⁺ + SH⁻ + e⁻", "eV": {"ωB97M-V": 9.14, "PBE0-D3(BJ)": 9.25, "r²SCAN-D4": 9.31, "B2GP-PLYP-D3(BJ)": 9.33, "CCSD(T)": 9.23}, "agreement": "They agree on its sign, and span 0.19 eV (2% of ωB97M-V's).", "of_which_eV": {"zero-point": -0.09, "spin–orbit": 0.0}}]}], "notes": ["In ωB97M-V the lowest dissociative ionisation here is e⁻ + ZrH3(SH) → ZrH2(SH)⁺ + H + 2 e⁻, at 10.23 eV. It's the lowest in the other methods too.", "In ωB97M-V the lowest dissociative attachment here is e⁻ + ZrH3(SH) → ZrH2(SH)⁻ (rearranged) + H, at -0.08 eV. It's the lowest in the other methods too.", "Of the thresholds given, the lowest whose ion keeps its own bonds is e⁻ + ZrH3(SH) → ZrH3 + SH⁻, at 1.73 eV."]}, "structures": [{"species": "ZrH3(SH)", "spin": "singlet", "in_ωB97X-D3(BJ)": {"parts": [{"part": "Zr", "count": 1, "Hirshfeld_charge_e": 0.65}, {"part": "H", "count": 3, "distances_Å": {"Zr–H": 1.845}, "Hirshfeld_charge_e": -0.18}, {"part": "SH", "count": 1, "distances_Å": {"Zr–S": 2.394}, "Hirshfeld_charge_e": -0.11}], "angles_degrees": {"H–Zr–H": [109, 111], "H–Zr–S": [107, 109]}, "zero_point_energy_eV": 0.7, "harmonic_wavenumbers_cm⁻¹": "133 300 353 376 516 569 595 615 1701 1705 1756 2666", "atoms_Å": "Zr 0.000 0.000 0.000; H -1.069 -1.068 -1.059; H 1.499 -0.913 0.579; H -0.988 0.634 1.424; S 0.765 1.860 -1.299; H 1.989 1.352 -1.031"}}, {"species": "ZrH3(SH)⁺", "spin": "doublet", "⟨S²⟩_in_ωB97M-V": 0.75, "starts_relaxed": {"by the learned potential": 24, "by DFT": 10}, "in_ωB97X-D3(BJ)": {"parts": [{"part": "Zr", "count": 1, "Hirshfeld_charge_e": 0.93, "Hirshfeld_spin": 0.89}, {"part": "H", "count": 1, "distances_Å": {"Zr–H": 2.102}, "Hirshfeld_charge_e": 0.09, "Hirshfeld_spin": 0.04}, {"part": "H", "count": 1, "distances_Å": {"Zr–H": 2.126}, "Hirshfeld_charge_e": 0.07, "Hirshfeld_spin": 0.05}, {"part": "H", "count": 1, "distances_Å": {"Zr–H": 1.798}, "Hirshfeld_charge_e": -0.13, "Hirshfeld_spin": 0.02}, {"part": "SH", "count": 1, "distances_Å": {"Zr–S": 2.336}, "Hirshfeld_charge_e": 0.05, "Hirshfeld_spin": 0.01}], "angles_degrees": {"H–Zr–H": [21, 69, 89], "H–Zr–S": [98, 101, 105]}, "zero_point_energy_eV": 0.785, "harmonic_wavenumbers_cm⁻¹": "163 206 223 360 375 496 600 761 1217 1814 2660 3780", "atoms_Å": "Zr 0.000 0.000 0.000; H -0.889 -0.465 1.847; H -0.953 0.316 1.874; H -0.612 -1.690 0.026; S 2.236 -0.141 0.662; H 2.153 1.124 1.136"}}, {"species": "ZrH3(SH)⁻", "spin": "doublet", "⟨S²⟩_in_ωB97M-V": 0.75, "starts_relaxed": {"by the learned potential": 24, "by DFT": 9}, "in_ωB97X-D3(BJ)": {"parts": [{"part": "Zr", "count": 1, "Hirshfeld_charge_e": 0.14, "Hirshfeld_spin": 0.88}, {"part": "H", "count": 3, "distances_Å": {"Zr–H": 1.932}, "Hirshfeld_charge_e": -0.26, "Hirshfeld_spin": 0.02}, {"part": "SH", "count": 1, "distances_Å": {"Zr–S": 2.494}, "Hirshfeld_charge_e": -0.36, "Hirshfeld_spin": 0.07}], "angles_degrees": {"H–Zr–H": [104, 117], "H–Zr–S": [106, 120]}, "zero_point_energy_eV": 0.624, "harmonic_wavenumbers_cm⁻¹": "223 232 305 345 421 473 524 535 1420 1431 1514 2645", "atoms_Å": "Zr 0.000 0.000 0.000; H -1.257 -0.890 -1.166; H 1.234 -1.110 0.986; H -1.113 0.792 1.369; S 1.402 1.442 -1.474; H 1.909 0.406 -2.175"}}], "notes_on_the_results": {"doubts": ["The singlet of ZrH3⁻ lies too close to its triplet to be sure of its spin."]}, "run_times": ["ωB97X-D3(BJ) relaxations of a neutral species, with its vibrations, and its single points in four functionals and with spin–orbit coupling, and its ions at that structure, its Hartree–Fock orbitals and its dipole in small fields, in PySCF, 5 runs (1 to 6 atoms): 6 to 341 s each on 4 vCPUs (AMD EPYC, Intel Xeon).", "CCSD(T) in a quadruple-zeta basis, in PySCF, 6 runs (5 to 6 atoms): 35 to 220 s each on 8 vCPUs (AMD EPYC, Intel Xeon).", "search over the ions' shapes, conformers and spins, with the learned potential OrbMol-v2, 3 runs (4 to 6 atoms): 20 to 29 s each on 4 vCPUs (AMD EPYC).", "ωB97X-D3(BJ) relaxations of a cation, with its vibrations, and its single points in four functionals and with spin–orbit coupling, in PySCF, 5 runs (1 to 6 atoms): 4 to 421 s each on 4 vCPUs (AMD EPYC).", "ωB97X-D3(BJ) relaxations of an anion, with its vibrations, and its single points in four functionals and with spin–orbit coupling, in PySCF, 5 runs (1 to 6 atoms): 4 to 357 s each on 4 vCPUs (AMD EPYC).", "search over shapes, conformers and spins, with the learned potential OrbMol-v2 (5 atoms): 16 s on 4 vCPUs (AMD EPYC).", "CCSD(T) in a quadruple-zeta basis, in PySCF, 9 runs (1 to 4 atoms): 4 to 58 s each on 4 vCPUs (AMD EPYC, Intel Xeon)."]}